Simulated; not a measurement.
{"formula": "Mg2ZnN2", "space_group": "I4/mmm", "property": "surface energy and band edges", "of": {"face": "(0 0 1)", "termination": "Mg, with N at 0.27 Å beneath it as cut"}, "method": {"name": "r²SCAN on a slab, with HSE06 for the band edges that are marked so", "program": "dft", "known_error": "In our tests on ten faces, ionisation energies were on average 0.4 eV off in HSE06 and 0.8 in r²SCAN, and up to 1.1 and 1.7 too low (MgO), and seven faces' affinities 0.3 and 0.4 eV off on average, and up to 0.9 and 1.2; the surface energy is untested."}, "notes": ["The cut breaks 20.4 Mg–N (2.15 Å) bonds per nm², for the two new faces together.", "The slab is bare and stoichiometric. A learned potential (PET-OMat) chose its cut and starting positions, from which r²SCAN relaxed it, with its middle held. A reconstruction may have been missed."], "values": {"surface_energy_J_per_m2": 1.16, "ionisation_energy_eV": 2.98, "electron_affinity_eV": 2.24, "ionisation_energy_hse06_eV": 3.47, "electron_affinity_hse06_eV": 2.14, "gap_at_face_eV": 0.74, "tensile_surface_stress_averaged_over_directions_N_per_m": 3.0, "outer_atoms_move_out_from_slab_middle_A": {"Mg": -0.06}}, "structure": {"cell": {"a": 3.128, "c": 12.132}, "sites": [["Mg", "4e", 0, 0, 0.3277], ["Zn", "2a", 0, 0, 0], ["N", "4e", 0, 0, 0.1504]], "relaxed_in": "r²SCAN", "starting_structure": "a calculated one, made by putting other elements into a structure from the Materials Project or the Crystallography Open Database and relaxing it with the learned potential PET-OMat", "slab": {"atoms": 20, "thickness_A": 24.3, "surface_cell": {"a": 3.13, "b": 3.13, "gamma": 90.0}}}, "ground_state": {"method": "r²SCAN", "program": "dft", "energy_above_hull_meV_per_atom": 62, "magnetic_order": "none"}, "notes_on_the_results": {"notes": ["The remaining notes are on the crystal's structure and ground state.", "The crystal lies 62 meV per atom above another structure of this formula, one from our own calculations in space group I4/mmm too but with its atoms arranged differently.", "At its size, the gap in r²SCAN is typically 20 to 40% too narrow, by our tests, and can be under half the real one."]}, "run_times": {"this_property": ["The learned potential PET-OMat, first guess at the structure, which DFT may not use (5 atoms): 10 s on 4 vCPUs (AMD EPYC).", "The learned potential PET-OMat, screening and relaxations of candidate slabs, 3 runs (at most 128 atoms): from 26 s (1 face) to 2.0 min (12 faces) on 16 vCPUs (Intel Xeon), summing to 3.4 min.", "r²SCAN relaxation in a fixed cell, 5 runs (cell with vacuum): from 8 s (20 atoms, 64 k-points, 2 steps) to 35 s (60 atoms, 16 k-points, 5 steps) on 16 vCPUs (AMD EPYC), summing to 1.8 min.", "r²SCAN relaxation in a fixed cell (15 atoms, 64 k-points, cell with vacuum, 4 steps): 14 s on 4 vCPUs (AMD EPYC).", "r²SCAN single point, 5 runs (cell with vacuum): from 12 s (40 atoms, 9 k-points) to 44 s (60 atoms, 25 k-points) on 16 vCPUs (AMD EPYC), summing to 2.1 min.", "r²SCAN single point, 7 runs: from 8 s (15 atoms, 36 k-points, cell with vacuum) to 16 s (20 atoms, 81 k-points, cell with vacuum) on 4 vCPUs (AMD EPYC), summing to 84 s.", "r²SCAN single point with band energies, 3 runs (cell with vacuum): from 11 s (20 atoms, 81 k-points, bands at 28 k-points) to 56 s (60 atoms, 25 k-points, bands at 20 k-points) on 16 vCPUs (AMD EPYC), summing to 1.8 min.", "r²SCAN single point with band energies, 2 runs (5 atoms, bands at 1 k-point): 5 s (243 k-points) and 6 s (486 k-points) on 4 vCPUs (AMD EPYC).", "HSE06 single point with band energies (5 atoms, 243 k-points, bands at 2 k-points): 11 s on 16 vCPUs (AMD EPYC).", "HSE06 single point, 3 runs (cell with vacuum): from 36 s (15 atoms, 36 k-points) to 18 min (40 atoms, 9 k-points) on 16 vCPUs (AMD EPYC), summing to 22 min.", "Together these used 8.5 vCPU-hours.", "These runs were for 3 cuts of its faces together."]}}